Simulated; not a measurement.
{"formula": "In3GaO6", "space_group": "Ia-3", "property": "electric field gradients and quadrupole couplings", "method": {"name": "r²SCAN", "program": "dft", "known_error": "In our tests on 74 crystals, 83 quadrupole couplings of various elements lay typically 10% from the measured ones, and within 25% four times in five, though small ones can be far off."}, "notes": ["The gradients are for atoms at rest. Vzz is the tensor's principal value of largest size. A coupling is the size of eQVzz/h, for the isotope's tabulated quadrupole moment Q (Stone, IAEA, INDC(NDS)-0833, 2021).", "Spin–orbit coupling is left out, which can move the gradients at and beside In. In our tests it moved some heavy elements' by next to nothing, and Bi's in Bi₂Se₃ by over half.", "The remaining notes are on the crystal's structure and ground state.", "The gap of an oxide of Zn, Cd, In or tetravalent Sn in r²SCAN is often half the real one."], "caution": "Some of these results are doubtful; see the notes after them.", "structure": {"cell": {"a": 9.935}, "sites": [["In", "24d", 0.2864, 0, 0.25], ["Ga", "8a", 0, 0, 0], ["O", "48e", 0.0868, 0.1331, 0.6291]], "relaxed_in": "r²SCAN", "starting_structure": "an ordered model of a disordered alloy, made by putting other elements into a structure from the Materials Project or the Crystallography Open Database and relaxing it with the learned potential PET-OMat"}, "values": {"sites": {"In": {"Vzz_1e21_V_per_m2": 9.51, "asymmetry": 0.48, "isotope": "115In", "quadrupole_coupling_size_MHz": 178, "highest_NQR_line_MHz": 29.0}, "Ga": {"Vzz_1e21_V_per_m2": 3.3, "asymmetry": 0.0, "Vzz_axis": "along ⟨111⟩", "isotope": "69Ga", "quadrupole_coupling_size_MHz": 13.6, "highest_NQR_line_MHz": 6.82}, "O": {"Vzz_1e21_V_per_m2": 3.02, "asymmetry": 0.92, "isotope": "17O", "quadrupole_coupling_size_MHz": 1.87, "highest_NQR_line_MHz": 0.5}}}, "ground_state": {"method": "r²SCAN", "program": "dft", "energy_above_hull_meV_per_atom": 39, "magnetic_order": "none"}, "notes_on_the_results": {"notes": ["Among the atoms of Ga, Vzz lies along 4 different directions.", "By Löwdin's projections, Ga's p orbital along the axis of Vzz holds 0.40 electrons, and the two across it 0.43 each on average. These counts move charge from anions to cations, so they compare only between sites with like neighbours, and to about 0.03 electron. In our tests an imbalance of under 0.2 electron followed the gradient poorly.", "Where the asymmetry is near 1, Vzz's sign and axis say little.", "The remaining notes are on the crystal's structure and ground state.", "Another structure of this formula, one from Alexandria in space group R-3, lies 19 meV per atom below the crystal."]}, "run_times": {"this_property": ["r²SCAN single point with electric field gradients (40 atoms, 5×5×5 k-mesh): 10 s on 16 vCPUs (AMD EPYC).", "r²SCAN single point (40 atoms, 5×5×5 k-mesh): 13 s on 16 vCPUs (AMD EPYC).", "Together these used 6.1 vCPU-minutes."]}}